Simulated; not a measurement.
{"formula": "AgAu6Zn2", "space_group": "C2/m", "property": "relaxed structure and formation energy", "method": {"name": "r²SCAN", "program": "dft", "known_error": "On alloys and other crystals with few anions or none in our tests, it missed measured formation enthalpies by 0.05 eV per atom and volumes by 1.5% on average. Its competing phases and elements may have used any of our builds. Put on one zero, their energies agreed within 0.13 meV per atom in nine of ten, but about one magnetic run in fifty ended in another state."}, "notes": ["A learned potential took the relaxation's first steps, and DFT finished it. No distortion of lower symmetry was looked for, except any that an order of spins or orbitals brings, so the crystal may be unstable against one.", "The values with spin–orbit coupling rest on a further run, with no atom moved. All the others leave it out.", "The hull is built from a list of measured and predicted phases of these elements, in the same method. Most of those were relaxed by a learned potential and then loosely by DFT, which in a few left the potential's cell as it was.", "In our tests the cohesive energies of 22 transition metals missed by 0.4 eV per atom on average, and a compound carries its elements' errors in proportion.", "The states at the Fermi level are averaged over about 0.1 eV.", "A label such as Au1 counts that element's sites, in the structure's order.", "The formation energy is relative to fcc Ag, fcc Au and hcp Zn.", "Our list of phases has no other structure of this formula, so none was compared."], "structure": {"cell": {"a": 9.022, "b": 4.27, "c": 8.435, "beta": 111.65}, "sites": [["Ag", "2a", 0, 0, 0], ["Au", "4i", 0.0122, 0, 0.6735], ["Au", "4i", 0.3444, 0, 0.0945], ["Au", "4i", 0.3252, 0, 0.4357], ["Zn", "4i", 0.3322, 0, 0.7644]], "relaxed_in": "r²SCAN", "before_relaxation": {"source": "a calculated one from the Alexandria database", "space_group": "C2/m", "cell": {"a": 8.995, "b": 4.114, "c": 8.784, "beta": 106.66}, "sites": [["Ag", "2a", 0, 0, 0], ["Au", "4i", 0.0001, 0, 0.6765], ["Au", "4i", 0.3333, 0, 0.1073], ["Au", "4i", 0.3329, 0, 0.4447], ["Zn", "4i", 0.3282, 0, 0.7711]]}}, "values": {"formation_energy_eV_per_atom": -0.118, "energy_above_hull_meV_per_atom": 26, "cohesive_energy_eV_per_atom": 3.05, "band_gap_eV": 0.0, "states_at_fermi_level_per_eV_per_atom": 0.26, "unenhanced_sommerfeld_coefficient_mJ_per_K2_per_mol_of_atoms": 0.62, "density_g_per_cm3": 15.62, "volume_Å3_per_atom": 16.78, "magnetic_order": "none", "formation_energy_with_spin_orbit_eV_per_atom": -0.122, "band_gap_with_spin_orbit_eV": 0.0, "states_at_fermi_level_with_spin_orbit_per_eV_per_atom": 0.27, "dimensions_of_bonding": 3, "is_polar": false, "nearest_neighbours_Å": {"Au–Zn": 2.7, "Ag–Au": 2.8}, "neighbours": {"Ag": "8 Au (2 at 2.80, 4 at 2.83 and 2 at 2.91 Å) and 4 Zn at 2.93 Å [cuboctahedron]", "Au1": "3 Zn (1 at 2.70 and 2 at 2.95 Å), 1 Ag at 2.80 Å and 8 Au at 2.84 to 2.99 Å [cuboctahedron]", "Au2": "4 Zn (1 at 2.71, 1 at 2.75 and 2 at 3.15 Å), 3 Ag (2 at 2.83 and 1 at 2.91 Å) and 5 Au (2 at 2.83, 2 at 2.86 and 1 at 2.95 Å) [cuboctahedron]", "Au3": "3 Zn (1 at 2.75 and 2 at 2.77 Å) and 9 Au at 2.84 to 2.99 Å [cuboctahedron]", "Zn": "10 Au at 2.70 to 3.15 Å and 2 Ag at 2.93 Å [cuboctahedron]"}, "lowest_mixture_of_other_formulas": [{"formula": "Au3Zn", "space_group": "Cmce", "share_of_atoms": 0.667, "formation_energy_eV_per_atom": -0.149, "structure_is_from": "the Materials Project"}, {"formula": "AgAu2Zn", "space_group": "P4/mmm", "share_of_atoms": 0.222, "formation_energy_eV_per_atom": -0.162, "structure_is_by_analogy": true}, {"formula": "AgAu", "space_group": "P4/mmm", "share_of_atoms": 0.111, "formation_energy_eV_per_atom": -0.079, "structure_is_by_analogy": true}], "energy_above_that_mixture_meV_per_atom": 26}, "notes_on_the_results": {"notes": ["No lower state came from starting with parallel spins."]}, "run_times": {"relaxation_and_ground_state": ["The learned potential PET-MAD, first guess at the structure, which DFT may not use (9 atoms): 13 s on 4 vCPUs (AMD EPYC).", "r²SCAN single point, 2 runs (9 atoms): 13 s (64 k-points, spin-polarised) and 14 s (240 k-points, light settings) on 4 vCPUs (AMD EPYC).", "r²SCAN single point, 3 runs (9 atoms): from 9 s (240 k-points, spin-polarised, light settings) to 12 s (648 k-points) on 16 vCPUs (AMD EPYC), summing to 30 s.", "r²SCAN relaxation, 3 runs (9 atoms): from 12 s (288 k-points, 9 steps) to 34 s (648 k-points, 7 steps) on 16 vCPUs, summing to 65 s.", "r²SCAN single point with band energies (9 atoms, 288 k-points, bands at 414 k-points): 14 s on 16 vCPUs (AMD EPYC).", "r²SCAN single point with density of states (9 atoms, 147 k-points, 1,176-point k-mesh for the density of states): 11 s on 16 vCPUs (AMD EPYC).", "r²SCAN+SOC single point with density of states (9 atoms, 147 k-points, 1,176-point k-mesh for the density of states): 50 s on 16 vCPUs (AMD EPYC).", "Together these used 48 vCPU-minutes."]}}